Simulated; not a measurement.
{"formula": "C4H8N2OS", "space_group": "P2_1/c", "property": "spin–orbit splittings at the band edges", "method": {"name": "r²SCAN with spin–orbit coupling", "program": "dft", "known_error": "In our tests on 11 semiconductors with no atom heavier than tellurium, r²SCAN's split-off energies were typically 5% under the measured ones (in Carrier and Wei, arXiv:cond-mat/0403409), while its gaps are usually too narrow, and its spin splittings have had only one test against measurement (Sakano et al., arXiv:1205.3005)."}, "notes": ["The bands, and so the gap, were made self-consistent with spin–orbit coupling, with no atom moved.", "The crystal has an inversion, which with time reversal keeps every level twofold, so no band's spins are split.", "Coordinates of k are in the reciprocal axes of the conventional cell.", "The remaining notes are on the crystal's structure and ground state.", "In a crystal of molecules, the gap in r²SCAN+rVV10 was typically 35 to 45% narrower than by G₀W₀ in our tests."], "caution": "The crystal's structure or ground state is in some doubt; see the notes after the results.", "values": {"r²SCAN_gap_without_the_coupling_eV": 3.21, "r²SCAN_gap_with_the_coupling_eV": 3.21, "valence_top_at": "near k = (0.42, 0, 0)", "conduction_bottom_at": "Γ", "valence_spin_splitting_meV": 0, "valence_spin_splitting_coefficient_α_eV_Å": 0, "conduction_spin_splitting_meV": 0, "conduction_spin_splitting_coefficient_α_eV_Å": 0}, "structure": {"cell": {"a": 4.746, "b": 14.379, "c": 9.406, "beta": 108.87}, "sites": [["C", "4e", -0.0381, 0.1305, 0.4479], ["C", "4e", 0.0864, 0.1914, 0.3508], ["C", "4e", 0.2991, 0.236, 0.9385], ["C", "4e", 0.3754, 0.6107, 0.6006], ["H", "4e", 0.0895, 0.7291, 0.2348], ["H", "4e", 0.1464, 0.6717, 0.9872], ["H", "4e", 0.2021, 0.5815, 0.1208], ["H", "4e", 0.1386, 0.0902, 0.5273], ["H", "4e", 0.1417, 0.5357, 0.4168], ["H", "4e", 0.2004, 0.1501, 0.2881], ["H", "4e", 0.3892, 0.6213, 0.3899], ["H", "4e", 0.3725, 0.2011, 0.7423], ["O", "4e", 0.3526, 0.2232, 0.0741], ["N", "4e", 0.2954, 0.587, 0.4575], ["N", "4e", 0.4277, 0.1841, 0.8534], ["S", "4e", 0.2551, 0.5577, 0.7299]], "relaxed_in": "r²SCAN+rVV10", "starting_structure": "a measured one from the Crystallography Open Database"}, "ground_state": {"method": "r²SCAN+rVV10", "program": "dft", "energy_above_hull_meV_per_atom": 107, "magnetic_order": "none"}, "notes_on_the_results": {"notes": ["Without the coupling, neither edge is a threefold level that lies clear of the other bands, so no split-off energy is given.", "The remaining notes are on the crystal's structure and ground state.", "Its volume ends 8% smaller and its cell's a ends 7% shorter than in the measured structure from which it began. The calculation leaves out thermal and zero-point expansion."]}, "run_times": {"this_property": ["r²SCAN single point, 2 runs (64 atoms): 5 s (16 k-points) and 26 s (64 k-points) on 16 vCPUs.", "r²SCAN single point with band energies, 2 runs (64 atoms, 16 k-points): 11 s (bands at 40 k-points) and 16 s (bands at 20 k-points) on 16 vCPUs.", "r²SCAN+SOC single point with band energies (64 atoms, 16 k-points, with a search for the band edges over many further k-points): 20 s on 16 vCPUs (AMD EPYC).", "Together these used 21 vCPU-minutes."]}}